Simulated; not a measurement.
{"material": "amorphous Sn₅₂Ga₄₀Zn₈ oxide", "family": "amorphous oxide semiconductors", "design": {"base": "Sn", "second": "Zn", "second_percent": 8, "third": "Ga", "third_percent": 40, "fourth": null, "fourth_percent": 0}, "nominal_atomic_percent": {"Ga": 14.71, "O": 63.24, "Sn": 19.12, "Zn": 2.94}, "method": "The learned potential PET-MAD-S 1.6 cooled 6 melts of about 100 atoms (starting temperature 3300 to 4000 K) at 73 to 88 K/ps, with its pressure corrected to DFT's, to 45% of their starting temperature, and then to 300 K in a few ps. r²SCAN+rVV10 then relaxed each glass's atoms and volume at 0 K. Springs kept the hot anions from pairing. So fast a quench leaves more disorder than a real glass has, and the composition may really crystallise or unmix. VASP then calculated the cells in r²SCAN+rVV10 at one k-point, without spin. A cell counts as relaxed if no force is over 0.15 eV/Å. A learned potential proposes how the ions follow a strain or a field, and directions in which it slides are pinned. That can leave one cell's modulus a fifth too high. The moduli are Voigt's averages, an upper bound. Neighbours are counted within 1.32 times the cation's usual distance to its three nearest anions, and their means are over the cations. The mean bond length averages each kind of bond's median. The formation energy is from the elements' crystals and molecules, whose runs had their own cutoff and k-meshes, with no correction. The electrons' responses are plain r²SCAN's. ε∞ is from our DFT code, by perturbation theory on a 3×3×3 mesh, with the cells as VASP had relaxed them. The ions' part of κ is VASP's, with Born charges from a finite field at one k-point. The spectrum is VASP's, of independent electrons on a 3×3×3 mesh, with the empty bands raised by HSE06's shift. Tauc's line is fitted where α is 30,000 to 200,000 per cm, and no gap is given where it ends well below the cells' lowest transitions. The index is at 633 nm, from our DFT code's ε∞, with that spectrum's dispersion.", "check_against_measurements": {"summary": "Against measurements on dense films and bulk glasses of oxides and oxynitrides, this method's mean error, and its root-mean-square error in a change, were: density 1% low and 5% (45 cases); Young's modulus 18% low and 21% (29 cases); index 1% high and 3% (34 cases); dielectric constant κ 3% low and 37% (76 cases); Tauc gap 13% low and 23% (31 cases, and 1 with no value). Over amorphous materials of all sorts, they were 1% high and 2% for 50 bond lengths, and 1% high and 13% for 53 coordination numbers. No formation energy or thermal conductivity was compared. Those cases had ε∞ from VASP's finite field at one k-point, so the index and κ with our DFT code's ε∞ haven't been compared with measurements.", "properties": {"density": {"bar": "met", "least_change_taken_as_resolved": "12%"}, "Young's modulus": {"bar": "missed, with an error in a change of 21% (23% among films), against a bar of 11% and 64% for predicting no change", "least_change_taken_as_resolved": "26%"}, "refractive index": {"bar": "missed, with an error in a change of 4.1% among films, against a bar of 3.5% and 19% for predicting no change", "least_change_taken_as_resolved": "7%"}, "dielectric constant κ": {"bar": "missed, with an error in a change of 37% (45% among films), against a bar of 15% and 90% for predicting no change", "least_change_taken_as_resolved": "57%"}, "mean bond length": {"bar": "missed, with an error in a change of 2.7% among films, against a bar of 2% and 22% for predicting no change", "least_change_taken_as_resolved": "4%"}, "mean coordination number": {"bar": "missed, with an error in a change of 13% (15% among films), against a bar of 10% and 69% for predicting no change", "least_change_taken_as_resolved": "17%"}}}, "density_g_per_cm3": {"mean": 6.191, "standard_error": 0.041, "cells": 6}, "youngs_modulus_gpa": {"mean": 130.025, "standard_error": 7.167, "cells": 6}, "refractive_index": {"mean": 2.082, "standard_error": 0.009, "cells": 4}, "static_dielectric_constant": {"mean": 14.093, "standard_error": 0.2, "cells": 4}, "mean_coordination": {"mean": 5.368, "standard_error": 0.05, "cells": 6}, "mean_bond_length_angstrom": {"mean": 2.01, "standard_error": 0.004, "cells": 6}, "formation_energy_ev_per_atom": {"mean": -1.825, "standard_error": 0.006, "cells": 6}, "reuss_lower_bound_on_youngs_modulus_gpa": 112.528, "neighbours": {"Ga": {"O": {"number": 4.932, "median_distance_angstrom": 1.923}}, "O": {"Ga": {"number": 1.148, "median_distance_angstrom": 1.923}, "Sn": {"number": 1.759, "median_distance_angstrom": 2.068}, "Zn": {"number": 0.217, "median_distance_angstrom": 2.01}}, "Sn": {"O": {"number": 5.833, "median_distance_angstrom": 2.068}}, "Zn": {"O": {"number": 4.556, "median_distance_angstrom": 2.01}}}, "notes_on_the_results": {"remarks": ["HSE06's highest filled and lowest empty levels at Γ, which may be a defect's, lie 2.49, 2.38, 2.74, 1.97 eV apart in the cells. It puts the six levels on each side of the gap 1.17 eV further apart, on average, than r²SCAN does.", "No Tauc gap is given, since the fitted line ends below the cells' lowest transitions.", "The cells' own indices are 2.075, 2.087, 2.060, 2.104, and those cells' mean density is 6.161 g/cm³."]}, "run_times": ["r²SCAN response to a field in our DFT code, 4 runs (98 to 103 atoms): 26 to 42 s each on one H100."]}